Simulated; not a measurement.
{"material": "amorphous Sb₁₀Te₉₀", "family": "selector and phase-change alloys", "design": {"base": "Te", "second": "Sb", "second_percent": 10, "third": null, "third_percent": 0, "fourth": null, "fourth_percent": 0}, "nominal_atomic_percent": {"Sb": 10.0, "Te": 90.0}, "method": "A learned potential (a NEP) made 4 melts of about 100 atoms at 1400 K. The DFT code then cooled them on r²SCAN+rVV10's own forces, from 1200 to 300 K at 14 K/ps under 0.3 GPa, at Γ, with large-core PAW datasets, a cutoff of 300 eV, a smearing of 0.15 eV, steps of 12 fs and a loose convergence of the electrons. It then relaxed the atoms and the volume at 0 K, with its usual datasets. The load was chosen to bring six trial glasses near their measured densities when a learned potential cooled them. So fast a quench leaves more disorder than a real glass has, and the composition may really crystallise or unmix. The DFT code calculated the cells in r²SCAN+rVV10 at Γ, without spin. A cell counts as relaxed if no force is over 0.15 eV/Å. A learned potential proposes how the ions follow a strain or a field, and directions in which it slides are pinned. That can leave one cell's modulus a fifth too high. The moduli are Voigt's averages, an upper bound. Neighbours are counted within 0.4 Å of the sum of their covalent radii but not across four-membered rings, and their means are over the atoms. The mean bond length averages each kind of bond's median. The formation energy is from the elements' crystals, in the same build and at the same cutoff but on their own k-meshes, with no correction. The electrons' responses are plain r²SCAN's. ε∞ and the Born charges are by perturbation theory, on a shifted 2×2×2 mesh. The spectrum is the DFT code's, of independent electrons on a 2×2×2 mesh, with the empty bands raised by HSE06's shift. Tauc's line is fitted where α is 100,000 to 400,000 per cm. The index is at 1550 nm, from that spectrum alone. The index leaves out the defects' absorption, below the Tauc gap or under 0.25 eV in r²SCAN. From that cut up to the foot of the range of Tauc's fit, or to 0.2 eV above the cut if that is higher, ε₂ is capped by a curve of Tauc's form, (1 − cut/E)², which is scaled to meet the spectrum there, so that ε₂ falls to zero with no step. That shape is a choice. The index's standard error holds the cut and the cap still. A nearly gapless cell's index can be a fifth from the others'. In plain r²SCAN the mean gap of the cells is 0.54 eV at Γ, but 0.36 eV on the spectrum's mesh, so a gap at Γ can overstate a cell's band gap.", "check_against_measurements": "None of these values has been checked against measurements.", "density_g_per_cm3": {"mean": 5.688, "standard_error": 0.029, "cells": 4}, "youngs_modulus_gpa": null, "refractive_index": {"mean": 4.683, "standard_error": 0.112, "cells": 4}, "static_dielectric_constant": {"mean": 34.395, "standard_error": 2.403, "cells": 3}, "tauc_gap_ev": {"mean": 0.727, "standard_error": 0.053, "cells": 4}, "mean_coordination": {"mean": 2.295, "standard_error": 0.013, "cells": 4}, "mean_bond_length_angstrom": {"mean": 2.834, "standard_error": 0.002, "cells": 4}, "formation_energy_ev_per_atom": {"mean": 0.091, "standard_error": 0.002, "cells": 4}, "reuss_lower_bound_on_youngs_modulus_gpa": null, "neighbours": {"Sb": {"Sb": {"number": 0.05, "median_distance_angstrom": 2.93}, "Te": {"number": 3.1, "median_distance_angstrom": 2.858}}, "Te": {"Sb": {"number": 0.344, "median_distance_angstrom": 2.858}, "Te": {"number": 1.856, "median_distance_angstrom": 2.825}}}, "spectrum": {"note": "Near and below the gap it includes the defect states that so fast a quench leaves. There one cell's transition can dominate, and so coarse a mesh can exaggerate it.", "photon_energy_ev": [0.2, 0.7, 1.2, 1.7, 2.2, 2.7, 3.2, 3.7], "epsilon_2": [0.0, 2.685, 9.19, 18.75, 21.613, 20.751, 16.933, 12.194]}, "each_cells_hse06_gap_between_levels_at_gamma_ev": [1.045, 0.398, 0.844, 0.942], "hse06_shift_of_the_spectrum_ev": 0.312, "each_cells_refractive_index": [4.439, 4.93, 4.793, 4.553], "notes_on_the_results": {"why_null": "Values of youngs_modulus_gpa and reuss_lower_bound_on_youngs_modulus_gpa that aren't known to be sound are left out.", "remarks": ["Cell 2 gave no response to a field. Its gap in r²SCAN is under 0.25 eV, at Γ or on a 2×2×2 mesh, which is too narrow for a response to a field.", "HSE06's highest filled and lowest empty levels at Γ may be a defect's.", "HSE06's shift is how much further apart it puts the six levels on each side of the gap, on average, than r²SCAN does.", "Tauc's line is fitted to the cells' mean r²SCAN spectrum of independent electrons, raised by HSE06's shift, where α is 100,000 to 400,000 cm⁻¹.", "The cells that have a spectrum have a mean density of 5.688 g/cm³.", "These cells' mean spectrum absorbs at the index's wavelength (α is about 20,000 cm⁻¹, before any cap), so that figure is the real part.", "The index depends on the place and the shape of its cut. With a linear ramp from 0.2 eV below the cut to 0.2 eV above it, in place of the cap, it would be 4.682."]}, "run_times": ["melt and quench on a learned NEP in LAMMPS, and an anneal on PET-MAD-S 1.6, of which only 4 hot melts are used here, 6 runs (100 atoms): 947 to 1,187 s each on 4 vCPUs (AMD EPYC).", "r²SCAN+rVV10 dynamics in the DFT code, for one of a quench's four stages, 16 runs (100 atoms): 2,292 to 7,363 s each on 16 vCPUs (AMD EPYC, Intel Xeon).", "r²SCAN+rVV10 relaxation, 4 runs (100 atoms): 169 to 546 s each on 8 vCPUs (Intel Xeon).", "r²SCAN+rVV10 elastic constants in the DFT code, with the ions' moves proposed by the learned potential PET-MAD-S 1.6, 4 runs (100 atoms): 222 to 330 s each on 16 vCPUs (AMD EPYC, Intel Xeon).", "r²SCAN optical spectrum and HSE06 levels in the DFT code, 4 runs (100 atoms): 142 to 359 s each on 16 vCPUs (AMD EPYC, Intel Xeon).", "r²SCAN response to a field in the DFT code, 3 runs (100 atoms): 545 to 1,507 s each on 16 vCPUs (AMD EPYC, Intel Xeon).", "r²SCAN+rVV10 force constants in the DFT code, along moves proposed by the learned potential PET-MAD-S 1.6, 3 runs (100 atoms): 153 to 540 s each on 16 vCPUs (AMD EPYC, Intel Xeon)."]}